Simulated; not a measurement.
{"formula": "LaNi2Si", "space_group": "R-3m", "property": "Raman spectrum", "method": {"name": "harmonic modes at Γ, from force constants by perturbation theory in r²SCAN", "program": "The DFT code, with our own scripts for the modes and their symmetries", "known_error": "In our tests on 8 metals, half of 23 measured Raman lines were met within 2.1%, but three were 13 to 15% off."}, "notes": ["The lines' areas aren't calculated.", "The k-points can move a metal's low modes far: in our tests a denser mesh raised one by half in one metal, and made a large imaginary one real in another."], "caution": "Some of these results are doubtful; see the notes after them.", "values": {"lines_allowed_by_symmetry": 2, "strongest_line_cm-1": null, "strongest_line_percent_of_area": null, "strongest_line_efficiency_1e-9_per_cm_per_sr": null, "total_efficiency_1e-9_per_cm_per_sr": null, "lines": [{"frequency_cm-1": 176, "symmetry": "A1g", "kinetic_energy_and_motion": "Ni 100%"}, {"frequency_cm-1": 235, "symmetry": "Eg", "kinetic_energy_and_motion": "Ni 100%"}], "optical_modes_by_where_symmetry_allows_them": {"Raman": "A1g + Eg", "infrared": "2A2u + 2Eu"}}, "structure": {"cell": {"a": 3.985, "c": 15.147}, "sites": [["La", "3a", 0, 0, 0], ["Ni", "6c", 0, 0, 0.1977], ["Si", "3b", 0, 0, 0.5]], "relaxed_in": "r²SCAN", "starting_structure": "a measured one from the Crystallography Open Database"}, "ground_state": {"method": "r²SCAN", "program": "dft", "energy_above_hull_meV_per_atom": 0, "magnetic_order": "none"}, "notes_on_the_results": {"notes": ["In r²SCAN the crystal has no gap, so any laser would be in resonance.", "A separate calculation of its harmonic spectrum, by frozen waves, found no imaginary mode at its own wavevectors."]}, "run_times": {"this_property": ["r²SCAN DFPT Γ-point phonons with their ground state (4 atoms, 4,000 k-points): 7.5 min on 16 vCPUs (AMD EPYC)."]}}